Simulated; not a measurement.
{"formula": "La2Ni3Si5", "space_group": "Ibam", "property": "relaxed structure and formation energy", "method": {"name": "r²SCAN", "program": "dft", "known_error": "On alloys and other crystals with few anions or none in our tests, it missed measured formation enthalpies by 0.05 eV per atom and volumes by 1.5% on average. Its competing phases and elements may have used any of our builds. Put on one zero, their energies agreed within 0.13 meV per atom in nine of ten, but about one magnetic run in fifty ended in another state."}, "notes": ["A learned potential took the relaxation's first steps, and DFT finished it. No distortion of lower symmetry was looked for, except any that an order of spins or orbitals brings, so the crystal may be unstable against one.", "The hull is built from a list of measured and predicted phases of these elements, in the same method. Most of those were relaxed by a learned potential and then loosely by DFT, which in a few left the potential's cell as it was.", "In our tests the cohesive energies of 22 transition metals missed by 0.4 eV per atom on average, and a compound carries its elements' errors in proportion.", "The states at the Fermi level are averaged over about 0.1 eV.", "A label such as Ni1 counts that element's sites, in the structure's order.", "The formation energy is relative to double hcp La, ferromagnetic fcc Ni and diamond Si.", "Our list of phases has no other structure of this formula, so none was compared."], "values": {"formation_energy_eV_per_atom": -0.765, "energy_above_hull_meV_per_atom": 0, "cohesive_energy_eV_per_atom": 5.28, "band_gap_eV": 0.0, "states_at_fermi_level_per_eV_per_atom": 0.3, "unenhanced_sommerfeld_coefficient_mJ_per_K2_per_mol_of_atoms": 0.71, "density_g_per_cm3": 6.07, "volume_Å3_per_atom": 16.27, "magnetic_order": "none", "dimensions_of_bonding": 3, "is_polar": false, "nearest_neighbours_Å": {"Ni–Si": 2.33, "La–Si": 2.99}, "neighbours": {"La": "10 Si at 2.99 to 3.19 Å and 6 Ni at 3.11 to 3.26 Å", "Ni1": "6 Si (4 at 2.37 and 2 at 2.80 Å), 2 Ni at 2.90 Å and 4 La at 3.26 Å", "Ni2": "5 Si (2 at 2.33, 2 at 2.36 and 1 at 2.42 Å) and 4 La (1 at 3.11, 2 at 3.16 and 1 at 3.24 Å)", "Si1": "4 Ni at 2.36 Å, 4 Si (2 at 2.90 and 2 at 2.95 Å) and 4 La at 3.14 Å", "Si2": "3 Ni (2 at 2.33 and 1 at 2.80 Å), 2 Si at 2.50 Å and 4 La (2 at 3.13 and 2 at 3.19 Å) [3 more Si at 2.90 to 2.95 Å]", "Si3": "3 Ni (2 at 2.37 and 1 at 2.42 Å), 2 Si at 2.50 Å and 4 La (1 at 2.99, 2 at 3.13 and 1 at 3.15 Å)"}, "lowest_mixture_of_other_formulas": [{"formula": "LaNiSi2", "space_group": "Cmcm", "share_of_atoms": 0.8, "formation_energy_eV_per_atom": -0.832, "structure_is_from": "the Materials Project"}, {"formula": "NiSi", "space_group": "Pnma", "share_of_atoms": 0.2, "formation_energy_eV_per_atom": -0.475, "structure_is_from": "the Materials Project"}], "energy_above_that_mixture_meV_per_atom": -5}, "structure": {"cell": {"a": 9.748, "b": 11.497, "c": 5.807}, "sites": [["La", "8j", 0.2416, 0.3714, 0], ["Ni", "4a", 0, 0, 0.25], ["Ni", "8j", 0.1127, 0.6309, 0], ["Si", "4b", 0.5, 0, 0.25], ["Si", "8g", 0, 0.2431, 0.25], ["Si", "8j", 0.1399, 0.1116, 0]], "relaxed_in": "r²SCAN", "before_relaxation": {"source": "a calculated one from the Alexandria database", "space_group": "Ibam", "cell": {"a": 9.766, "b": 11.555, "c": 5.818}, "sites": [["La", "8j", 0.2398, 0.3706, 0], ["Ni", "4a", 0, 0, 0.25], ["Ni", "8j", 0.1122, 0.6318, 0], ["Si", "4b", 0.5, 0, 0.25], ["Si", "8g", 0, 0.2399, 0.25], ["Si", "8j", 0.1429, 0.1107, 0]]}}, "notes_on_the_results": {"notes": ["The relaxed crystal is itself among the listed phases, one built by analogy with a form of Ce₂Ni₃Si₅.", "No lower state came from starting with parallel or opposed spins."]}, "run_times": {"relaxation_and_ground_state": ["The learned potential PET-OMat, first guess at the structure, which DFT may not use (20 atoms): 8 s on 4 vCPUs (Intel Xeon).", "r²SCAN single point, 3 runs (20 atoms): from 16 s (108 k-points, light settings) to 23 s (32 k-points, spin-polarised) on 4 vCPUs, summing to 56 s.", "r²SCAN single point, 9 runs: from 10 s (20 atoms, 96 k-points, spin-polarised, light settings) to 40 s (40 atoms, 54 k-points, spin-polarised, light settings) on 16 vCPUs (AMD EPYC), summing to 3.3 min.", "r²SCAN relaxation (20 atoms, 144 k-points, 5 steps): 21 s on 16 vCPUs (AMD EPYC).", "r²SCAN single point with band energies (20 atoms, 144 k-points, bands at 139 k-points): 32 s on 16 vCPUs (AMD EPYC).", "Together these used 71 vCPU-minutes."]}}